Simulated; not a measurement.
{"formula": "Mg2Ni3Rh", "space_group": "R-3m", "property": "electric field gradients and quadrupole couplings", "method": {"name": "r²SCAN", "program": "our DFT code", "known_error": "In our tests on 74 crystals, none a known magnet or with a U, 83 quadrupole couplings lay typically 10% from the measured ones, but small ones can be far off, and in four salts with nearly degenerate d orbitals Fe's Mössbauer splittings were mostly 1.6 to 3 times too large."}, "notes": ["The gradients are for atoms at rest. Vzz is the tensor's principal value of largest size. A coupling is the size of eQVzz/h, for the isotope's tabulated quadrupole moment Q (Stone, IAEA, INDC(NDS)-0833, 2021).", "The gradient at Ni is less sure than the known error says. In our repeats of gradients over 0.3 × 10²¹ V/m² that passed our other checks, our DFT code's and VASP's sizes differed by over a quarter at 17 of 48 sites of Ni and 12 of 44 of Ir, against 4% of all others.", "The gradients are those of the magnetic state, whose order, uneven filling of the orbitals or slight distortion can give a site a gradient or an asymmetry that the structure's symmetry forbids. Where it makes a site's atoms differ, the largest is given. An NQR line leaves out the hyperfine field of that order, which would split it."], "caution": "Some of these results are doubtful; see the notes after them.", "values": {"sites": {"Mg": {"Vzz_1e21_V_per_m2": 0.59, "asymmetry": 0.0, "Vzz_axis": "along c (towards a neighbouring Mg)", "isotope": "25Mg", "quadrupole_coupling_size_MHz": 2.84, "highest_NQR_line_MHz": 0.852}, "Ni": {"Vzz_1e21_V_per_m2": -1.09, "asymmetry": 0.99, "isotope": "61Ni", "quadrupole_coupling_size_MHz": 4.29, "highest_NQR_line_MHz": 2.47}, "Rh": {"Vzz_1e21_V_per_m2": -4.38, "asymmetry": 0.0}}}, "structure": {"cell": {"a": 4.774, "c": 12.324}, "sites": [["Mg", "6c", 0, 0, 0.3762], ["Ni", "9d", 0.5, 0, 0.5], ["Rh", "3a", 0, 0, 0]], "relaxed_in": "r²SCAN", "starting_structure": "a calculated one from the Alexandria database"}, "ground_state": {"method": "r²SCAN", "program": "our DFT code", "energy_above_hull_meV_per_atom": 29, "magnetic_order": "ferromagnetic", "kind_of_order_is_decided_in_this_method": false}, "notes_on_the_results": {"notes": ["At Ni and Rh, a coarser mesh of k-points may change the gradient by up to a quarter, or by 0.04 × 10²¹ V/m² where it is small.", "Where the asymmetry is near 1, Vzz's sign and axis say little.", "The remaining notes are on the crystal's structure and ground state.", "The crystal lies 29 meV per atom above another structure of this formula, one built by analogy with a form of Mg₂Ni₃Al, in space group P6_3/mmc.", "The magnetic order is undecided, since the lowest states are too close to rank with confidence. DFT often gives a metal weak moments that the real one lacks, so this one's may not be real."]}, "run_times": {"this_property": ["Our DFT code, r²SCAN single point with electric field gradients, 2 runs (6 atoms, spin-polarised): 61 s (13×13×13 k-mesh) and 80 s (17×17×17 k-mesh) on 16 vCPUs (AMD EPYC)."]}}